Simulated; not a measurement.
{"material": "amorphous Ba₀.₈Be₀.₂O₁ on GaN", "family": "amorphous insulators on GaN and silicon carbide", "design": {"channel": "GaN", "host": "Ba", "guest": "Be", "share": 0.2, "nitrogen": 0}, "what": "one periodic stack of amorphous Ba₀.₈Be₀.₂O₁ and GaN(0001), with two interfaces", "formula": "Ba40Be10Ga120H18N120O59", "method": "Quenched from the melt with the learned potential PET-MAD, and partly relaxed in r²SCAN with the channel's inner planes held. The barriers use this stack's line-up, HSE06 edges for the channel, and dielectric-dependent PBE0 edges for the vibrating glass. The channel is two mirrored halves, whose backs are capped with hydrogen and face each other across a gap.", "check_against_measurements": {"summary": "Barriers for holes were compared with 18 photoemission values from three groups, mostly of simple oxides on GaN. A change of insulator within one group's values was 0.63 eV off, against 1.03 eV for predicting no change, but among the metal oxides alone it was hardly better than predicting no change. Barriers for electrons failed the same check (1.6 eV off, no better than no change), and oxynitrides, the interface's own dipole and the other properties are unchecked.", "properties": {"barrier for holes": {"bar": "missed, with an error in a change of 0.63 eV, where 0.5 was allowed and predicting no change gives 1.03", "least_change_taken_as_resolved": "0.65 eV"}}, "failed": {"barrier for electrons": "an error in a change of 1.63 eV, against a bar of 0.50 and 1.60 for predicting no change"}}, "known_limit": "Against 12 measured cases on GaN and SiC, ten of this method's conduction edges were within about 0.8 eV, as often high as low. MgO's was about 3 eV too low, and that of an oxide of Al and Ti 1.5 eV too high. So a change in the barrier for electrons between insulators was no better than predicting none.", "caveats": ["By our own rule, a cell is partly crystallised if its cations' strongest Bragg peak is over half a perfect crystal's. Glassy ones have 0.15 to 0.4 of it, and some lie between.", "The hybrid's gaps of these glasses can miss those of real films by about 2 eV either way. Silica's is 9.9 eV against a measured 8.9 (Afanas'ev and Stesmans, 2000), and MgO's barriers on GaN are 2.3 eV for holes and 0.1 for electrons, against a measured 1.2 and 2.8 (Supardan and colleagues, 2019)."], "quench_ps": 13.8, "partly_crystallised": false, "strongest_bragg_peak_of_the_cations": 0.207, "barriers_ev": {"electrons": 0.809, "holes": 0.043}, "r2scan_gap_at_one_k_point_ev": 1.652, "largest_force_left_ev_angstrom": 0.074, "structure_from_learned_potential": {"lattice_angstrom": [[9.567, 5.524, 0.0], [-9.567, 5.524, 0.0], [0.0, 0.0, 52.779]], "sites_fractional": [["Ga", 0.0009, 0.5004, 0.5215], ["Ga", 0.1701, 0.8345, 0.5335], ["Ga", 0.0012, 0.0008, 0.5316], ["Ga", 0.1721, 0.3341, 0.5337], ["Ga", 0.3371, 0.6682, 0.5321], ["Ga", 0.3326, 0.1699, 0.5337], ["Ga", 0.4991, 0.5023, 0.533], ["Ga", 0.6657, 0.8318, 0.5324], ["Ga", 0.4944, 0.9966, 0.5334], ["Ga", 0.6657, 0.333, 0.5244], ["Ga", 0.8288, 0.6558, 0.5321], ["Ga", 0.8338, 0.165, 0.5328], ["N", 0.1686, 0.6686, 0.5188], ["N", 0.3314, 0.0032, 0.5201], ["N", 0.1663, 0.1672, 0.5197], ["N", 0.3332, 0.501, 0.5194], ["N", 0.5016, 0.8349, 0.5195], ["N", 0.5004, 0.3357, 0.5194], ["N", 0.6671, 0.6656, 0.5201], ["N", 0.8329, 0.9999, 0.5192], ["N", 0.6661, 0.1645, 0.5206], ["N", 0.8327, 0.4963, 0.5162], ["N", 0.9987, 0.8288, 0.5212], ["N", 0.001, 0.3315, 0.5203], ["Ga", 0.171, 0.671, 0.4814], ["Ga", 0.3332, 0.0011, 0.4832], ["Ga", 0.1667, 0.1665, 0.4829], ["Ga", 0.3332, 0.5002, 0.4828], ["Ga", 0.5009, 0.8337, 0.4828], ["Ga", 0.4971, 0.3335, 0.4819], ["Ga", 0.6661, 0.6667, 0.483], ["Ga", 0.8331, 0.9988, 0.4826], ["Ga", 0.6663, 0.1636, 0.4822], ["Ga", 0.8322, 0.5012, 0.4795], ["Ga", 0.0004, 0.8331, 0.4833], ["Ga", 0.0006, 0.3293, 0.4818], ["N", 0.0, 0.5, 0.4703], ["N", 0.1667, 0.8333, 0.4703], ["N", 0.0, 0.0, 0.4703], ["N", 0.1667, 0.3333, 0.4703], ["N", 0.3333, 0.6667, 0.4703], ["N", 0.3333, 0.1667, 0.4703], ["N", 0.5, 0.5, 0.4703], ["N", 0.6667, 0.8333, 0.4703], ["N", 0.5, 0.0, 0.4703], ["N", 0.6667, 0.3333, 0.4703], ["N", 0.8333, 0.6667, 0.4703], ["N", 0.8333, 0.1667, 0.4703], ["Ga", 0.0, 0.5, 0.4332], ["Ga", 0.1667, 0.8333, 0.4332], ["Ga", 0.0, 0.0, 0.4332], ["Ga", 0.1667, 0.3333, 0.4332], ["Ga", 0.3333, 0.6667, 0.4332], ["Ga", 0.3333, 0.1667, 0.4332], ["Ga", 0.5, 0.5, 0.4332], ["Ga", 0.6667, 0.8333, 0.4332], ["Ga", 0.5, 0.0, 0.4332], ["Ga", 0.6667, 0.3333, 0.4332], ["Ga", 0.8333, 0.6667, 0.4332], ["Ga", 0.8333, 0.1667, 0.4332], ["N", 0.1667, 0.6667, 0.4211], ["N", 0.3333, 1.0, 0.4211], ["N", 0.1667, 0.1667, 0.4211], ["N", 0.3333, 0.5, 0.4211], ["N", 0.5, 0.8333, 0.4211], ["N", 0.5, 0.3333, 0.4211], ["N", 0.6667, 0.6667, 0.4211], ["N", 0.8333, 1.0, 0.4211], ["N", 0.6667, 0.1667, 0.4211], ["N", 0.8333, 0.5, 0.4211], ["N", 0.0, 0.8333, 0.4211], ["N", 1.0, 0.3333, 0.4211], ["Ga", 0.1667, 0.6667, 0.384], ["Ga", 0.3333, 1.0, 0.384], ["Ga", 0.1667, 0.1667, 0.384], ["Ga", 0.3333, 0.5, 0.384], ["Ga", 0.5, 0.8333, 0.384], ["Ga", 0.5, 0.3333, 0.384], ["Ga", 0.6667, 0.6667, 0.384], ["Ga", 0.8333, 1.0, 0.384], ["Ga", 0.6667, 0.1667, 0.384], ["Ga", 0.8333, 0.5, 0.384], ["Ga", 0.0, 0.8333, 0.384], ["Ga", 1.0, 0.3333, 0.384], ["N", 0.0, 0.5, 0.3719], ["N", 0.1667, 0.8333, 0.3719], ["N", 0.0, 0.0, 0.3719], ["N", 0.1667, 0.3333, 0.3719], ["N", 0.3333, 0.6667, 0.3719], ["N", 0.3333, 0.1667, 0.3719], ["N", 0.5, 0.5, 0.3719], ["N", 0.6667, 0.8333, 0.3719], ["N", 0.5, 0.0, 0.3719], ["N", 0.6667, 0.3333, 0.3719], ["N", 0.8333, 0.6667, 0.3719], ["N", 0.8333, 0.1667, 0.3719], ["Ga", 0.0, 0.5, 0.3348], ["Ga", 0.1667, 0.8333, 0.3348], ["Ga", 0.0, 0.0, 0.3348], ["Ga", 0.1667, 0.3333, 0.3348], ["Ga", 0.3333, 0.6667, 0.3348], ["Ga", 0.3333, 0.1667, 0.3348], ["Ga", 0.5, 0.5, 0.3348], ["Ga", 0.6667, 0.8333, 0.3348], ["Ga", 0.5, 0.0, 0.3348], ["Ga", 0.6667, 0.3333, 0.3348], ["Ga", 0.8333, 0.6667, 0.3348], ["Ga", 0.8333, 0.1667, 0.3348], ["N", 0.1667, 0.6667, 0.3226], ["N", 0.3333, 1.0, 0.3226], ["N", 0.1667, 0.1667, 0.3226], ["N", 0.3333, 0.5, 0.3226], ["N", 0.5, 0.8333, 0.3226], ["N", 0.5, 0.3333, 0.3226], ["N", 0.6667, 0.6667, 0.3226], ["N", 0.8333, 1.0, 0.3226], ["N", 0.6667, 0.1667, 0.3226], ["N", 0.8333, 0.5, 0.3226], ["N", 0.0, 0.8333, 0.3226], ["N", 1.0, 0.3333, 0.3226], ["H", 0.3333, 1.0, 0.3033], ["H", 0.1667, 0.1667, 0.3033], ["H", 0.3333, 0.5, 0.3033], ["H", 0.5, 0.8333, 0.3033], ["H", 0.6667, 0.6667, 0.3033], ["H", 0.6667, 0.1667, 0.3033], ["H", 0.8333, 0.5, 0.3033], ["H", 0.0, 0.8333, 0.3033], ["H", 1.0, 0.3333, 0.3033], ["Ga", 0.9804, 0.4845, 0.9991], ["Ga", 0.1542, 0.8201, 0.9957], ["Ga", 0.992, 0.0015, 0.9976], ["Ga", 0.1688, 0.3324, 0.9981], ["Ga", 0.3447, 0.6619, 0.9977], ["Ga", 0.3383, 0.1678, 0.997], ["Ga", 0.5238, 0.5101, 0.0009], ["Ga", 0.6626, 0.838, 0.0102], ["Ga", 0.515, 0.0056, 0.0003], ["Ga", 0.6882, 0.3471, 0.0], ["Ga", 0.8171, 0.6633, 0.9997], ["Ga", 0.8086, 0.154, 0.9999], ["N", 0.1644, 0.654, 0.0084], ["N", 0.333, 0.9929, 0.0084], ["N", 0.1671, 0.1636, 0.0103], ["N", 0.3428, 0.4963, 0.0111], ["N", 0.4934, 0.8337, 0.0139], ["N", 0.5096, 0.335, 0.0106], ["N", 0.6678, 0.6763, 0.016], ["N", 0.8315, 0.0039, 0.0137], ["N", 0.6632, 0.1761, 0.0148], ["N", 0.838, 0.5145, 0.0142], ["N", 0.9926, 0.8321, 0.0098], ["N", 0.9916, 0.3221, 0.0102], ["Ga", 0.1661, 0.665, 0.0474], ["Ga", 0.3325, 0.9989, 0.0474], ["Ga", 0.1673, 0.1665, 0.0479], ["Ga", 0.3345, 0.4994, 0.0485], ["Ga", 0.4958, 0.8331, 0.0508], ["Ga", 0.501, 0.3323, 0.0484], ["Ga", 0.6671, 0.6654, 0.0519], ["Ga", 0.837, 0.0036, 0.0505], ["Ga", 0.6665, 0.1681, 0.0505], ["Ga", 0.834, 0.5016, 0.0502], ["Ga", 0.9991, 0.8331, 0.0478], ["Ga", 0.9995, 0.3321, 0.0482], ["N", 0.0, 0.5, 0.0613], ["N", 0.1667, 0.8333, 0.0613], ["N", 0.0, 0.0, 0.0613], ["N", 0.1667, 0.3333, 0.0613], ["N", 0.3333, 0.6667, 0.0613], ["N", 0.3333, 0.1667, 0.0613], ["N", 0.5, 0.5, 0.0613], ["N", 0.6667, 0.8333, 0.0613], ["N", 0.5, 0.0, 0.0613], ["N", 0.6667, 0.3333, 0.0613], ["N", 0.8333, 0.6667, 0.0613], ["N", 0.8333, 0.1667, 0.0613], ["Ga", 0.0, 0.5, 0.0984], ["Ga", 0.1667, 0.8333, 0.0984], ["Ga", 0.0, 0.0, 0.0984], ["Ga", 0.1667, 0.3333, 0.0984], ["Ga", 0.3333, 0.6667, 0.0984], ["Ga", 0.3333, 0.1667, 0.0984], ["Ga", 0.5, 0.5, 0.0984], ["Ga", 0.6667, 0.8333, 0.0984], ["Ga", 0.5, 0.0, 0.0984], ["Ga", 0.6667, 0.3333, 0.0984], ["Ga", 0.8333, 0.6667, 0.0984], ["Ga", 0.8333, 0.1667, 0.0984], ["N", 0.1667, 0.6667, 0.1105], ["N", 0.3333, 1.0, 0.1105], ["N", 0.1667, 0.1667, 0.1105], ["N", 0.3333, 0.5, 0.1105], ["N", 0.5, 0.8333, 0.1105], ["N", 0.5, 0.3333, 0.1105], ["N", 0.6667, 0.6667, 0.1105], ["N", 0.8333, 1.0, 0.1105], ["N", 0.6667, 0.1667, 0.1105], ["N", 0.8333, 0.5, 0.1105], ["N", 0.0, 0.8333, 0.1105], ["N", 1.0, 0.3333, 0.1105], ["Ga", 0.1667, 0.6667, 0.1476], ["Ga", 0.3333, 1.0, 0.1476], ["Ga", 0.1667, 0.1667, 0.1476], ["Ga", 0.3333, 0.5, 0.1476], ["Ga", 0.5, 0.8333, 0.1476], ["Ga", 0.5, 0.3333, 0.1476], ["Ga", 0.6667, 0.6667, 0.1476], ["Ga", 0.8333, 1.0, 0.1476], ["Ga", 0.6667, 0.1667, 0.1476], ["Ga", 0.8333, 0.5, 0.1476], ["Ga", 0.0, 0.8333, 0.1476], ["Ga", 1.0, 0.3333, 0.1476], ["N", 0.0, 0.5, 0.1598], ["N", 0.1667, 0.8333, 0.1598], ["N", 0.0, 0.0, 0.1598], ["N", 0.1667, 0.3333, 0.1598], ["N", 0.3333, 0.6667, 0.1598], ["N", 0.3333, 0.1667, 0.1598], ["N", 0.5, 0.5, 0.1598], ["N", 0.6667, 0.8333, 0.1598], ["N", 0.5, 0.0, 0.1598], ["N", 0.6667, 0.3333, 0.1598], ["N", 0.8333, 0.6667, 0.1598], ["N", 0.8333, 0.1667, 0.1598], ["Ga", 0.0, 0.5, 0.1968], ["Ga", 0.1667, 0.8333, 0.1968], ["Ga", 0.0, 0.0, 0.1968], ["Ga", 0.1667, 0.3333, 0.1968], ["Ga", 0.3333, 0.6667, 0.1968], ["Ga", 0.3333, 0.1667, 0.1968], ["Ga", 0.5, 0.5, 0.1968], ["Ga", 0.6667, 0.8333, 0.1968], ["Ga", 0.5, 0.0, 0.1968], ["Ga", 0.6667, 0.3333, 0.1968], ["Ga", 0.8333, 0.6667, 0.1968], ["Ga", 0.8333, 0.1667, 0.1968], ["N", 0.1667, 0.6667, 0.209], ["N", 0.3333, 1.0, 0.209], ["N", 0.1667, 0.1667, 0.209], ["N", 0.3333, 0.5, 0.209], ["N", 0.5, 0.8333, 0.209], ["N", 0.5, 0.3333, 0.209], ["N", 0.6667, 0.6667, 0.209], ["N", 0.8333, 1.0, 0.209], ["N", 0.6667, 0.1667, 0.209], ["N", 0.8333, 0.5, 0.209], ["N", 0.0, 0.8333, 0.209], ["N", 1.0, 0.3333, 0.209], ["H", 0.3333, 1.0, 0.2283], ["H", 0.1667, 0.1667, 0.2283], ["H", 0.3333, 0.5, 0.2283], ["H", 0.5, 0.8333, 0.2283], ["H", 0.6667, 0.6667, 0.2283], ["H", 0.6667, 0.1667, 0.2283], ["H", 0.8333, 0.5, 0.2283], ["H", 0.0, 0.8333, 0.2283], ["H", 1.0, 0.3333, 0.2283], ["Ba", 0.5145, 0.6436, 0.7036], ["Ba", 0.6071, 0.2481, 0.7315], ["O", 0.7792, 0.2053, 0.7613], ["Ba", 0.8205, 0.7831, 0.6487], ["O", 0.7624, 0.0571, 0.9089], ["Ba", 0.947, 0.7751, 0.7133], ["Be", 0.1874, 0.2275, 0.8897], ["O", 0.1764, 0.3596, 0.964], ["O", 0.7596, 0.8532, 0.7136], ["Ba", 0.0631, 0.1734, 0.6076], ["O", 0.3622, 0.1505, 0.7554], ["O", 0.4386, 0.5961, 0.9], ["Ba", 0.047, 0.1962, 0.8325], ["O", 0.0995, 0.6758, 0.7995], ["O", 0.3616, 0.7476, 0.6749], ["O", 0.8169, 0.5813, 0.5634], ["O", 0.0458, 0.9512, 0.6773], ["O", 0.0091, 0.5995, 0.6909], ["O", 0.5342, 0.0315, 0.8554], ["O", 0.9989, 0.9195, 0.8211], ["Be", 0.3091, 0.0215, 0.7383], ["Ba", 0.229, 0.1744, 0.704], ["O", 0.4807, 0.495, 0.5671], ["Be", 0.1516, 0.0111, 0.6549], ["Ba", 0.2504, 0.7403, 0.7172], ["O", 0.9408, 0.0014, 0.9645], ["Ba", 0.9597, 0.4161, 0.791], ["O", 0.7773, 0.9625, 0.8272], ["O", 0.7262, 0.2131, 0.6889], ["O", 0.4675, 0.9823, 0.5671], ["Ba", 0.0819, 0.5129, 0.582], ["Ba", 0.2863, 0.3487, 0.7616], ["Ba", 0.5406, 0.3683, 0.6606], ["O", 0.6124, 0.2308, 0.6257], ["Ba", 0.5451, 0.1613, 0.9386], ["O", 0.829, 0.3805, 0.9724], ["Ba", 0.1958, 0.9387, 0.7901], ["O", 0.3297, 0.6883, 0.5662], ["O", 0.3433, 0.3584, 0.6091], ["Ba", 0.88, 0.4058, 0.6551], ["O", 0.3104, 0.1138, 0.6589], ["Ba", 0.2049, 0.5267, 0.8773], ["O", 0.305, 0.2172, 0.9037], ["Ba", 0.8661, 0.5682, 0.9305], ["O", 0.3561, 0.8349, 0.6085], ["O", 0.8465, 0.8763, 0.9042], ["Ba", 0.3153, 0.6679, 0.8033], ["O", 0.0305, 0.8065, 0.8845], ["Ba", 0.9692, 0.7936, 0.5901], ["O", 0.8844, 0.3248, 0.8352], ["Ba", 0.6696, 0.1031, 0.8113], ["O", 0.8171, 0.0055, 0.6314], ["Ba", 0.8395, 0.0166, 0.7549], ["O", 0.2868, 0.5462, 0.7355], ["O", 0.4085, 0.9301, 0.8106], ["O", 0.1647, 0.3853, 0.7988], ["O", 0.4867, 0.3957, 0.7049], ["Ba", 0.6874, 0.8545, 0.946], ["Ba", 0.3472, 0.0852, 0.6057], ["Ba", 0.3986, 0.4335, 0.9429], ["Ba", 0.4917, 0.0253, 0.6716], ["O", 0.9752, 0.0012, 0.5665], ["O", 0.6927, 0.8553, 0.5673], ["Ba", 0.6088, 0.8409, 0.8742], ["Ba", 0.8582, 0.0676, 0.68], ["O", 0.1584, 0.8956, 0.7411], ["Ba", 0.1726, 0.734, 0.6453], ["O", 0.6591, 0.0465, 0.9735], ["O", 0.4242, 0.6859, 0.9659], ["O", 0.099, 0.958, 0.6275], ["Ba", 0.4979, 0.428, 0.8789], ["O", 0.1882, 0.3529, 0.5681], ["O", 0.8527, 0.5951, 0.6264], ["O", 0.1027, 0.4846, 0.6259], ["O", 0.087, 0.2934, 0.6802], ["O", 0.06, 0.1869, 0.7383], ["Be", 0.8865, 0.0327, 0.903], ["Be", 0.8556, 0.8828, 0.8336], ["Ba", 0.2563, 0.7097, 0.9362], ["O", 0.3595, 0.1879, 0.9627], ["Ba", 0.7688, 0.2496, 0.8789], ["O", 0.4014, 0.0197, 0.716], ["Ba", 0.2801, 0.4674, 0.6525], ["O", 0.8378, 0.1415, 0.5675], ["O", 0.0258, 0.484, 0.9128], ["Ba", 0.4869, 0.6706, 0.5994], ["Be", 0.3366, 0.355, 0.5783], ["O", 0.6659, 0.3741, 0.9048], ["O", 0.2335, 0.3192, 0.8653], ["Be", 0.8999, 0.8224, 0.8823], ["Ba", 0.2986, 0.9959, 0.8791], ["Ba", 0.6415, 0.4377, 0.5977], ["Be", 0.4242, 0.9059, 0.8391], ["Ba", 0.0236, 0.3779, 0.7189], ["O", 0.365, 0.9479, 0.9183], ["Ba", 0.9777, 0.6898, 0.8413], ["O", 0.0343, 0.1554, 0.8989], ["Be", 0.8324, 0.9956, 0.5677], ["O", 0.1073, 0.7818, 0.9621], ["O", 0.3396, 0.2141, 0.5669], ["O", 0.3444, 0.7556, 0.8502], ["O", 0.1827, 0.8181, 0.568], ["Ba", 0.1318, 0.0055, 0.936], ["O", 0.5611, 0.5986, 0.6509], ["Ba", 0.647, 0.0466, 0.6042], ["Ba", 0.9552, 0.2677, 0.9409], ["Be", 0.3375, 0.8339, 0.578], ["O", 0.8068, 0.7756, 0.8569], ["O", 0.6701, 0.5704, 0.9727]]}, "structure_after_r2scan": {"lattice_angstrom": [[9.567, 5.524, 0.0], [-9.567, 5.524, 0.0], [0.0, 0.0, 52.779]], "sites_fractional": [["Ga", 0.9992, 0.501, 0.523], ["Ga", 0.1695, 0.8341, 0.5344], ["Ga", 0.0017, 0.0023, 0.5321], ["Ga", 0.1726, 0.3344, 0.5344], ["Ga", 0.3367, 0.6674, 0.5322], ["Ga", 0.3327, 0.169, 0.5337], ["Ga", 0.499, 0.5012, 0.5328], ["Ga", 0.6674, 0.8309, 0.533], ["Ga", 0.4936, 0.9945, 0.5339], ["Ga", 0.6658, 0.3321, 0.5239], ["Ga", 0.8324, 0.653, 0.5318], ["Ga", 0.8328, 0.1642, 0.5331], ["N", 0.1679, 0.6685, 0.5191], ["N", 0.3314, 0.0018, 0.5202], ["N", 0.1668, 0.1679, 0.5198], ["N", 0.3336, 0.5007, 0.5194], ["N", 0.5031, 0.8339, 0.5198], ["N", 0.5002, 0.3347, 0.5191], ["N", 0.6696, 0.6646, 0.5205], ["N", 0.8331, 0.9998, 0.5193], ["N", 0.665, 0.163, 0.5206], ["N", 0.8318, 0.4946, 0.5151], ["N", 0.9991, 0.8297, 0.5213], ["N", 0.0008, 0.3319, 0.5207], ["Ga", 0.1703, 0.6706, 0.4819], ["Ga", 0.3329, 0.0007, 0.4835], ["Ga", 0.1666, 0.1667, 0.4831], ["Ga", 0.3331, 0.5002, 0.483], ["Ga", 0.5011, 0.8335, 0.4831], ["Ga", 0.4969, 0.3335, 0.482], ["Ga", 0.6666, 0.6668, 0.4833], ["Ga", 0.833, 0.9987, 0.4828], ["Ga", 0.666, 0.163, 0.4824], ["Ga", 0.8328, 0.5011, 0.4793], ["Ga", 0.0007, 0.8335, 0.4836], ["Ga", 0.0007, 0.33, 0.4824], ["N", 0.0, 0.5, 0.4703], ["N", 0.1667, 0.8333, 0.4703], ["N", 0.0, 0.0, 0.4703], ["N", 0.1667, 0.3333, 0.4703], ["N", 0.3333, 0.6667, 0.4703], ["N", 0.3333, 0.1667, 0.4703], ["N", 0.5, 0.5, 0.4703], ["N", 0.6667, 0.8333, 0.4703], ["N", 0.5, 0.0, 0.4703], ["N", 0.6667, 0.3333, 0.4703], ["N", 0.8333, 0.6667, 0.4703], ["N", 0.8333, 0.1667, 0.4703], ["Ga", 0.0, 0.5, 0.4332], ["Ga", 0.1667, 0.8333, 0.4332], ["Ga", 0.0, 0.0, 0.4332], ["Ga", 0.1667, 0.3333, 0.4332], ["Ga", 0.3333, 0.6667, 0.4332], ["Ga", 0.3333, 0.1667, 0.4332], ["Ga", 0.5, 0.5, 0.4332], ["Ga", 0.6667, 0.8333, 0.4332], ["Ga", 0.5, 0.0, 0.4332], ["Ga", 0.6667, 0.3333, 0.4332], ["Ga", 0.8333, 0.6667, 0.4332], ["Ga", 0.8333, 0.1667, 0.4332], ["N", 0.1667, 0.6667, 0.4211], ["N", 0.3333, 1.0, 0.4211], ["N", 0.1667, 0.1667, 0.4211], ["N", 0.3333, 0.5, 0.4211], ["N", 0.5, 0.8333, 0.4211], ["N", 0.5, 0.3333, 0.4211], ["N", 0.6667, 0.6667, 0.4211], ["N", 0.8333, 1.0, 0.4211], ["N", 0.6667, 0.1667, 0.4211], ["N", 0.8333, 0.5, 0.4211], ["N", 0.0, 0.8333, 0.4211], ["N", 1.0, 0.3333, 0.4211], ["Ga", 0.1667, 0.6667, 0.384], ["Ga", 0.3333, 1.0, 0.384], ["Ga", 0.1667, 0.1667, 0.384], ["Ga", 0.3333, 0.5, 0.384], ["Ga", 0.5, 0.8333, 0.384], ["Ga", 0.5, 0.3333, 0.384], ["Ga", 0.6667, 0.6667, 0.384], ["Ga", 0.8333, 1.0, 0.384], ["Ga", 0.6667, 0.1667, 0.384], ["Ga", 0.8333, 0.5, 0.384], ["Ga", 0.0, 0.8333, 0.384], ["Ga", 1.0, 0.3333, 0.384], ["N", 0.0, 0.5, 0.3719], ["N", 0.1667, 0.8333, 0.3719], ["N", 0.0, 0.0, 0.3719], ["N", 0.1667, 0.3333, 0.3719], ["N", 0.3333, 0.6667, 0.3719], ["N", 0.3333, 0.1667, 0.3719], ["N", 0.5, 0.5, 0.3719], ["N", 0.6667, 0.8333, 0.3719], ["N", 0.5, 0.0, 0.3719], ["N", 0.6667, 0.3333, 0.3719], ["N", 0.8333, 0.6667, 0.3719], ["N", 0.8333, 0.1667, 0.3719], ["Ga", 0.0, 0.5, 0.3348], ["Ga", 0.1667, 0.8333, 0.3348], ["Ga", 0.0, 0.0, 0.3348], ["Ga", 0.1667, 0.3333, 0.3348], ["Ga", 0.3333, 0.6667, 0.3348], ["Ga", 0.3333, 0.1667, 0.3348], ["Ga", 0.5, 0.5, 0.3348], ["Ga", 0.6667, 0.8333, 0.3348], ["Ga", 0.5, 0.0, 0.3348], ["Ga", 0.6667, 0.3333, 0.3348], ["Ga", 0.8333, 0.6667, 0.3348], ["Ga", 0.8333, 0.1667, 0.3348], ["N", 0.1667, 0.6667, 0.3226], ["N", 0.3333, 1.0, 0.3226], ["N", 0.1667, 0.1667, 0.3226], ["N", 0.3333, 0.5, 0.3226], ["N", 0.5, 0.8333, 0.3226], ["N", 0.5, 0.3333, 0.3226], ["N", 0.6667, 0.6667, 0.3226], ["N", 0.8333, 1.0, 0.3226], ["N", 0.6667, 0.1667, 0.3226], ["N", 0.8333, 0.5, 0.3226], ["N", 0.0, 0.8333, 0.3226], ["N", 1.0, 0.3333, 0.3226], ["H", 0.3333, 1.0, 0.3033], ["H", 0.1667, 0.1667, 0.3033], ["H", 0.3333, 0.5, 0.3033], ["H", 0.5, 0.8333, 0.3033], ["H", 0.6667, 0.6667, 0.3033], ["H", 0.6667, 0.1667, 0.3033], ["H", 0.8333, 0.5, 0.3033], ["H", 0.0, 0.8333, 0.3033], ["H", 1.0, 0.3333, 0.3033], ["Ga", 0.9808, 0.4846, 0.9992], ["Ga", 0.1552, 0.8213, 0.9962], ["Ga", 0.9914, 0.0006, 0.9978], ["Ga", 0.1686, 0.3323, 0.9981], ["Ga", 0.3454, 0.6622, 0.9981], ["Ga", 0.3383, 0.1684, 0.9974], ["Ga", 0.524, 0.5104, 0.0008], ["Ga", 0.6624, 0.839, 0.009], ["Ga", 0.5152, 0.0063, 0.0004], ["Ga", 0.6881, 0.3477, 0.0], ["Ga", 0.8177, 0.6631, 0.9996], ["Ga", 0.8093, 0.1568, 0.9997], ["N", 0.165, 0.6545, 0.0087], ["N", 0.3334, 0.9937, 0.0088], ["N", 0.1668, 0.1634, 0.0105], ["N", 0.3429, 0.4958, 0.0113], ["N", 0.4939, 0.8345, 0.0141], ["N", 0.5097, 0.3356, 0.0109], ["N", 0.6684, 0.6778, 0.0157], ["N", 0.8311, 0.0049, 0.0135], ["N", 0.6635, 0.1767, 0.0149], ["N", 0.8382, 0.5145, 0.0143], ["N", 0.993, 0.8318, 0.0101], ["N", 0.993, 0.3231, 0.0105], ["Ga", 0.1661, 0.6648, 0.0473], ["Ga", 0.3328, 0.9989, 0.0474], ["Ga", 0.167, 0.1665, 0.0478], ["Ga", 0.3345, 0.4991, 0.0483], ["Ga", 0.4964, 0.8332, 0.0506], ["Ga", 0.5012, 0.3325, 0.0483], ["Ga", 0.6672, 0.666, 0.0515], ["Ga", 0.8364, 0.0033, 0.0502], ["Ga", 0.6665, 0.1682, 0.0504], ["Ga", 0.834, 0.5016, 0.0501], ["Ga", 0.9989, 0.8329, 0.0477], ["Ga", 0.9994, 0.3319, 0.0481], ["N", 0.0, 0.5, 0.0613], ["N", 0.1667, 0.8333, 0.0613], ["N", 0.0, 0.0, 0.0613], ["N", 0.1667, 0.3333, 0.0613], ["N", 0.3333, 0.6667, 0.0613], ["N", 0.3333, 0.1667, 0.0613], ["N", 0.5, 0.5, 0.0613], ["N", 0.6667, 0.8333, 0.0613], ["N", 0.5, 0.0, 0.0613], ["N", 0.6667, 0.3333, 0.0613], ["N", 0.8333, 0.6667, 0.0613], ["N", 0.8333, 0.1667, 0.0613], ["Ga", 0.0, 0.5, 0.0984], ["Ga", 0.1667, 0.8333, 0.0984], ["Ga", 0.0, 0.0, 0.0984], ["Ga", 0.1667, 0.3333, 0.0984], ["Ga", 0.3333, 0.6667, 0.0984], ["Ga", 0.3333, 0.1667, 0.0984], ["Ga", 0.5, 0.5, 0.0984], ["Ga", 0.6667, 0.8333, 0.0984], ["Ga", 0.5, 0.0, 0.0984], ["Ga", 0.6667, 0.3333, 0.0984], ["Ga", 0.8333, 0.6667, 0.0984], ["Ga", 0.8333, 0.1667, 0.0984], ["N", 0.1667, 0.6667, 0.1105], ["N", 0.3333, 1.0, 0.1105], ["N", 0.1667, 0.1667, 0.1105], ["N", 0.3333, 0.5, 0.1105], ["N", 0.5, 0.8333, 0.1105], ["N", 0.5, 0.3333, 0.1105], ["N", 0.6667, 0.6667, 0.1105], ["N", 0.8333, 1.0, 0.1105], ["N", 0.6667, 0.1667, 0.1105], ["N", 0.8333, 0.5, 0.1105], ["N", 0.0, 0.8333, 0.1105], ["N", 1.0, 0.3333, 0.1105], ["Ga", 0.1667, 0.6667, 0.1476], ["Ga", 0.3333, 1.0, 0.1476], ["Ga", 0.1667, 0.1667, 0.1476], ["Ga", 0.3333, 0.5, 0.1476], ["Ga", 0.5, 0.8333, 0.1476], ["Ga", 0.5, 0.3333, 0.1476], ["Ga", 0.6667, 0.6667, 0.1476], ["Ga", 0.8333, 1.0, 0.1476], ["Ga", 0.6667, 0.1667, 0.1476], ["Ga", 0.8333, 0.5, 0.1476], ["Ga", 0.0, 0.8333, 0.1476], ["Ga", 1.0, 0.3333, 0.1476], ["N", 0.0, 0.5, 0.1598], ["N", 0.1667, 0.8333, 0.1598], ["N", 0.0, 0.0, 0.1598], ["N", 0.1667, 0.3333, 0.1598], ["N", 0.3333, 0.6667, 0.1598], ["N", 0.3333, 0.1667, 0.1598], ["N", 0.5, 0.5, 0.1598], ["N", 0.6667, 0.8333, 0.1598], ["N", 0.5, 0.0, 0.1598], ["N", 0.6667, 0.3333, 0.1598], ["N", 0.8333, 0.6667, 0.1598], ["N", 0.8333, 0.1667, 0.1598], ["Ga", 0.0, 0.5, 0.1968], ["Ga", 0.1667, 0.8333, 0.1968], ["Ga", 0.0, 0.0, 0.1968], ["Ga", 0.1667, 0.3333, 0.1968], ["Ga", 0.3333, 0.6667, 0.1968], ["Ga", 0.3333, 0.1667, 0.1968], ["Ga", 0.5, 0.5, 0.1968], ["Ga", 0.6667, 0.8333, 0.1968], ["Ga", 0.5, 0.0, 0.1968], ["Ga", 0.6667, 0.3333, 0.1968], ["Ga", 0.8333, 0.6667, 0.1968], ["Ga", 0.8333, 0.1667, 0.1968], ["N", 0.1667, 0.6667, 0.209], ["N", 0.3333, 1.0, 0.209], ["N", 0.1667, 0.1667, 0.209], ["N", 0.3333, 0.5, 0.209], ["N", 0.5, 0.8333, 0.209], ["N", 0.5, 0.3333, 0.209], ["N", 0.6667, 0.6667, 0.209], ["N", 0.8333, 1.0, 0.209], ["N", 0.6667, 0.1667, 0.209], ["N", 0.8333, 0.5, 0.209], ["N", 0.0, 0.8333, 0.209], ["N", 1.0, 0.3333, 0.209], ["H", 0.3333, 1.0, 0.2283], ["H", 0.1667, 0.1667, 0.2283], ["H", 0.3333, 0.5, 0.2283], ["H", 0.5, 0.8333, 0.2283], ["H", 0.6667, 0.6667, 0.2283], ["H", 0.6667, 0.1667, 0.2283], ["H", 0.8333, 0.5, 0.2283], ["H", 0.0, 0.8333, 0.2283], ["H", 1.0, 0.3333, 0.2283], ["Ba", 0.5114, 0.6255, 0.7031], ["Ba", 0.5995, 0.2459, 0.7309], ["O", 0.7584, 0.1929, 0.7631], ["Ba", 0.7947, 0.7733, 0.6488], ["O", 0.77, 0.0626, 0.908], ["Ba", 0.9467, 0.7717, 0.7127], ["Be", 0.1975, 0.2268, 0.8898], ["O", 0.1756, 0.3564, 0.964], ["O", 0.7525, 0.8394, 0.7118], ["Ba", 0.062, 0.1824, 0.6096], ["O", 0.3485, 0.1502, 0.7547], ["O", 0.4449, 0.5968, 0.9008], ["Ba", 0.0415, 0.1874, 0.8341], ["O", 0.0851, 0.6642, 0.8005], ["O", 0.3457, 0.756, 0.6755], ["O", 0.8417, 0.5732, 0.562], ["O", 0.0369, 0.9375, 0.676], ["O", 0.0107, 0.598, 0.6892], ["O", 0.5219, 0.0193, 0.8548], ["O", 0.0078, 0.9152, 0.8265], ["Be", 0.3, 0.0182, 0.7387], ["Ba", 0.2321, 0.1729, 0.7019], ["O", 0.4863, 0.4914, 0.567], ["Be", 0.1393, 0.9995, 0.6535], ["Ba", 0.2538, 0.7402, 0.7189], ["O", 0.9386, 0.9935, 0.9648], ["Ba", 0.9416, 0.4035, 0.79], ["O", 0.7802, 0.951, 0.8332], ["O", 0.744, 0.2087, 0.691], ["O", 0.4645, 0.9781, 0.5675], ["Ba", 0.0785, 0.5223, 0.5825], ["Ba", 0.2588, 0.3306, 0.7606], ["Ba", 0.4965, 0.3628, 0.6518], ["O", 0.6065, 0.222, 0.6264], ["Ba", 0.5473, 0.1698, 0.9378], ["O", 0.8304, 0.3753, 0.9733], ["Ba", 0.1883, 0.9282, 0.7911], ["O", 0.3289, 0.6866, 0.5661], ["O", 0.3485, 0.355, 0.609], ["Ba", 0.8468, 0.3971, 0.654], ["O", 0.2989, 0.0893, 0.6572], ["Ba", 0.2092, 0.5235, 0.8789], ["O", 0.3158, 0.2186, 0.9042], ["Ba", 0.8775, 0.5794, 0.9281], ["O", 0.3463, 0.8218, 0.6087], ["O", 0.8455, 0.8763, 0.9046], ["Ba", 0.2952, 0.6488, 0.8048], ["O", 0.0207, 0.7861, 0.8901], ["Ba", 0.949, 0.7913, 0.5898], ["O", 0.8676, 0.3106, 0.8342], ["Ba", 0.665, 0.0777, 0.8105], ["O", 0.8152, 0.0028, 0.6308], ["Ba", 0.8187, 0.0097, 0.7502], ["O", 0.2829, 0.5326, 0.7331], ["O", 0.4046, 0.9119, 0.8096], ["O", 0.1459, 0.3704, 0.7988], ["O", 0.4925, 0.3852, 0.6998], ["Ba", 0.6879, 0.8583, 0.9449], ["Ba", 0.3326, 0.066, 0.6049], ["Ba", 0.4013, 0.4349, 0.9427], ["Ba", 0.4924, 0.028, 0.6723], ["O", 0.978, 0.0093, 0.5667], ["O", 0.6983, 0.8525, 0.5678], ["Ba", 0.6146, 0.8406, 0.8744], ["Ba", 0.8659, 0.0649, 0.6793], ["O", 0.1536, 0.8856, 0.7424], ["Ba", 0.1518, 0.7417, 0.6478], ["O", 0.6573, 0.0444, 0.9737], ["O", 0.4285, 0.6854, 0.9669], ["O", 0.0846, 0.9484, 0.6261], ["Ba", 0.5077, 0.432, 0.8782], ["O", 0.1926, 0.3544, 0.5686], ["O", 0.8021, 0.5804, 0.6242], ["O", 0.0679, 0.4756, 0.6257], ["O", 0.0995, 0.2903, 0.6779], ["O", 0.0408, 0.1746, 0.7344], ["Be", 0.8923, 0.0345, 0.9025], ["Be", 0.8611, 0.8713, 0.838], ["Ba", 0.2613, 0.7128, 0.9371], ["O", 0.3601, 0.1873, 0.9633], ["Ba", 0.747, 0.2337, 0.8766], ["O", 0.3948, 0.0179, 0.7166], ["Ba", 0.2628, 0.5057, 0.6551], ["O", 0.8296, 0.1395, 0.5678], ["O", 0.0418, 0.4927, 0.9148], ["Ba", 0.4791, 0.6538, 0.6005], ["Be", 0.3375, 0.3501, 0.5784], ["O", 0.6719, 0.3771, 0.9043], ["O", 0.2407, 0.3183, 0.8654], ["Be", 0.8949, 0.8072, 0.8847], ["Ba", 0.2903, 0.9817, 0.8796], ["Ba", 0.6427, 0.4089, 0.5918], ["Be", 0.4089, 0.8949, 0.8387], ["Ba", 0.0138, 0.3736, 0.7149], ["O", 0.375, 0.9495, 0.9185], ["Ba", 0.9865, 0.6779, 0.8442], ["O", 0.0441, 0.1525, 0.8995], ["Be", 0.833, 0.9986, 0.5683], ["O", 0.1109, 0.7845, 0.9626], ["O", 0.3432, 0.2121, 0.5669], ["O", 0.3086, 0.7511, 0.8513], ["O", 0.178, 0.8177, 0.5689], ["Ba", 0.1327, 0.0068, 0.936], ["O", 0.5322, 0.6104, 0.6512], ["Ba", 0.6371, 0.0313, 0.6054], ["Ba", 0.9552, 0.2705, 0.9401], ["Be", 0.3346, 0.8271, 0.5784], ["O", 0.8044, 0.7522, 0.8595], ["O", 0.6711, 0.5659, 0.973]]}, "definitions": "The barrier for holes is the channel's valence edge less the insulator's, and that for electrons is the insulator's conduction edge less the channel's. By our own rule, the glass's valence edge passes over one filled level for every 20 anions, which in oxides usually puts it 0.2 to 0.7 eV under the highest, and with nitrogen can put it further. Its conduction edge passes over up to as many empty levels that are spread over fewer than ten atoms.", "run_times": ["r²SCAN and HSE06 on the channel's crystal (4 atoms): 11 s on 16 vCPUs (Intel Xeon).", "melt, quench and vibrations of the glass with PET-MAD, 6 runs (100 atoms): 1,616 to 1,736 s each on 4 vCPUs (AMD EPYC).", "r²SCAN relaxation of the glass in the DFT code, 6 runs (100 atoms): 328 to 1,529 s each on 16 vCPUs (AMD EPYC, Intel Xeon).", "levels of the glass in the DFT code, once with HSE06 and twice with dielectric-dependent PBE0, 6 runs (100 atoms): 386 to 642 s each on 16 vCPUs (AMD EPYC, Intel Xeon).", "melt and quench of the insulator on the channel with PET-MAD, 10 runs (277 atoms): 682 to 1,529 s each on 16 vCPUs (AMD EPYC, Intel Xeon).", "r²SCAN relaxation of the stack in the DFT code, 10 runs (367 atoms): 481 to 1,798 s each on 16 vCPUs (AMD EPYC, Intel Xeon)."]}